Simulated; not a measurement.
{"formula": "GaSiSe3", "space_group": "P-31m", "property": "spin–orbit splittings at the band edges", "method": {"name": "r²SCAN with spin–orbit coupling", "program": "dft", "known_error": "In our tests on 11 semiconductors with no atom heavier than tellurium, r²SCAN's split-off energies were typically 5% under the measured ones (in Carrier and Wei, arXiv:cond-mat/0403409), while its gaps are usually too narrow, and its spin splittings have had only one test against measurement (Sakano et al., arXiv:1205.3005)."}, "notes": ["The bands, and so the gap, were made self-consistent with spin–orbit coupling, with no atom moved.", "The crystal has an inversion, which with time reversal keeps every level twofold, so no band's spins are split.", "Coordinates of k are in the reciprocal axes of the conventional cell.", "The remaining notes are on the crystal's structure and ground state.", "The gap in r²SCAN+rVV10 is typically 20 to 30% too narrow, by our tests."], "values": {"r²SCAN_gap_without_the_coupling_eV": 1.2, "r²SCAN_gap_with_the_coupling_eV": 1.19, "valence_top_at": "near k = (0.37, 0.17, 0.12)", "conduction_bottom_at": "Γ", "valence_spin_splitting_meV": 0, "valence_spin_splitting_coefficient_α_eV_Å": 0, "conduction_spin_splitting_meV": 0, "conduction_spin_splitting_coefficient_α_eV_Å": 0}, "structure": {"cell": {"a": 6.315, "c": 6.682}, "sites": [["Ga", "2c", "1/3", "2/3", 0], ["Si", "2e", 0, 0, 0.1688], ["Se", "6k", 0.3505, 0, 0.2493]], "relaxed_in": "r²SCAN+rVV10", "starting_structure": "a calculated one from the Alexandria database"}, "ground_state": {"method": "r²SCAN+rVV10", "program": "dft", "energy_above_hull_meV_per_atom": 58, "magnetic_order": "none"}, "notes_on_the_results": {"notes": ["Without the coupling, neither edge is a threefold level that lies clear of the other bands, so no split-off energy is given."]}, "run_times": {"this_property": ["r²SCAN single point, 2 runs (10 atoms): 8 s (4×4×4 k-mesh) and 10 s (192 k-points) on 4 vCPUs (AMD EPYC).", "r²SCAN single point with band energies, 6 runs (10 atoms, 4×4×4 k-mesh): from 7 s (bands at 10 k-points) to 15 s (bands at 54 k-points) on 4 vCPUs (AMD EPYC), summing to 66 s.", "r²SCAN+SOC single point with band energies (10 atoms, 4×4×4 k-mesh, with a search for the band edges over many further k-points): 10 s on 16 vCPUs (AMD EPYC).", "Together these used 8.3 vCPU-minutes."]}}